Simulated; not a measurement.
{"formula": "P2O5", "space_group": "Pnma", "property": "effective masses", "method": {"name": "r²SCAN+rVV10 without spin–orbit coupling or phonons, as the bare bands' conductivity masses, averaged over each edge's carriers at 300 K", "program": "The DFT code and BoltzTraP2 26.3.1"}, "notes": ["The layers lie in the bc plane.", "A carrier's mass is the harmonic mean over directions.", "The distance to the next band is the least at one k-point, among the states within 0.1 eV of the edge.", "Coordinates of k are in the reciprocal axes of the conventional cell.", "The remaining notes are on the crystal's structure and ground state.", "The gap in r²SCAN+rVV10 is typically 20 to 30% too narrow, by our tests."], "caution": "Some of these results are doubtful; see the notes after them.", "values": {"electron_mass_mₑ": 0.56, "electron_masses_by_direction_mₑ": {"along b": 0.41, "along c": 0.6, "along a": 0.8}, "electron_mass_within_layers_mₑ": 0.49, "electron_density_of_states_mass_mₑ": 0.57, "effective_density_of_conduction_states_at_300_K_per_cm3": 1.1e+19, "conduction_bottom_at": "Γ", "distance_to_the_next_conduction_band_eV": 0.54, "hole_mass_mₑ": 3.4, "hole_masses_by_direction_mₑ": {"along b": 1.3, "along a": 18, "along c": 19}, "hole_mass_within_layers_mₑ": 2.4, "hole_density_of_states_mass_mₑ": 9.9, "effective_density_of_valence_states_at_300_K_per_cm3": 7.8e+20, "valence_top_at": "zone-boundary point k = (0.5, 0, 0.5)", "distance_to_the_next_valence_band_eV": 0.0}, "structure": {"cell": {"a": 9.1, "b": 4.899, "c": 7.107}, "sites": [["P", "4c", 0.0943, 0.25, 0.1582], ["P", "4c", 0.2619, 0.25, 0.7973], ["O", "4c", 0.1426, 0.25, 0.6635], ["O", "4c", 0.2257, 0.25, 0.0147], ["O", "4c", 0.4443, 0.25, 0.4133], ["O", "8d", 0.1299, 0.0017, 0.2905]], "relaxed_in": "r²SCAN+rVV10", "starting_structure": "a measured one from the Crystallography Open Database"}, "ground_state": {"method": "r²SCAN+rVV10", "program": "dft", "energy_above_hull_meV_per_atom": 0, "magnetic_order": "none"}, "notes_on_the_results": {"notes": ["Two bands meet at the valence top."], "on_the_method": {"known_error": "We have no test on bands as narrow as its holes', whose masses depend strongly on the functional, and whose real carriers often hop as small polarons, while in our tests the electrons' masses of 12 semiconductors were 8% off HSE06's."}}, "run_times": {"this_property": ["r²SCAN+rVV10 single point with band energies, 6 runs (28 atoms, 36 k-points): from 5 s (bands at 9 k-points) to 24 s (bands at 320 k-points) on 16 vCPUs (AMD EPYC), summing to 97 s.", "r²SCAN+rVV10 single point with band energies (28 atoms, 36 k-points, bands at 1 k-point): 15 s on 4 vCPUs (Intel Xeon).", "BoltzTraP2, band interpolation and Boltzmann transport (28 atoms, 10 bands, 454 irreducible k-points): 15 s on 4 vCPUs (AMD EPYC).", "Together these used 28 vCPU-minutes."]}}